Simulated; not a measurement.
{"formula": "Cs2Al2As2O7", "space_group": "Imm2", "property": "spin–orbit splittings at the band edges", "method": {"name": "r²SCAN with spin–orbit coupling", "program": "dft", "known_error": "In our tests on 11 semiconductors with no atom heavier than tellurium, r²SCAN's split-off energies were typically 5% under the measured ones (in Carrier and Wei, arXiv:cond-mat/0403409), while its gaps are usually too narrow, and its spin splittings have had only one test against measurement (Sakano et al., arXiv:1205.3005)."}, "notes": ["The bands, and so the gap, were made self-consistent with spin–orbit coupling, with no atom moved.", "Coordinates of k are in the reciprocal axes of the conventional cell.", "The remaining notes are on the crystal's structure and ground state.", "The gap in r²SCAN is typically 20 to 30% too narrow, by our tests."], "values": {"r²SCAN_gap_without_the_coupling_eV": 4.07, "r²SCAN_gap_with_the_coupling_eV": 4.07, "valence_top_at": "zone-boundary point k = (0.5, 0, 0.5)", "conduction_bottom_at": "near k = (0, 0, 0.79)", "valence_spin_splitting_meV": 0, "valence_spin_splitting_coefficient_α_eV_Å": "under 0.05", "conduction_spin_splitting_meV": 0}, "structure": {"cell": {"a": 5.485, "b": 10.058, "c": 8.894}, "sites": [["Cs", "2a", 0, 0, 0], ["Cs", "2b", 0, 0.5, 0.1463], ["Al", "4d", 0, 0.162, 0.406], ["As", "4d", 0, 0.2984, 0.7269], ["O", "2a", 0, 0, 0.3429], ["O", "4d", 0, 0.1608, 0.6049], ["O", "8e", 0.2433, 0.2464, 0.8437]], "relaxed_in": "r²SCAN", "starting_structure": "a calculated one from the Materials Project"}, "ground_state": {"method": "r²SCAN", "program": "dft", "energy_above_hull_meV_per_atom": 0, "magnetic_order": "none"}, "notes_on_the_results": {"notes": ["Without the coupling, neither edge is a threefold level that lies clear of the other bands, so no split-off energy is given.", "Spins at the valence edge: the band's two branches lie within 1 meV of each other. Near the zone-boundary point k = (0.5, 0, 0.5) they have no splitting that is linear in k, or one with a coefficient under 0.05 eV Å. The fit gives about 0.043, which is too small to be resolved here.", "Spins at the conduction edge: the band's two branches lie within 1 meV of each other. The edge lies 0.147 Å⁻¹ from the zone-boundary point k = (0, 1, 0), where time reversal makes them meet, and 15 meV lower than the band there. That is more than the splitting, so the edge has been moved by something else, and no linear coefficient describes it."]}, "run_times": {"this_property": ["r²SCAN+SOC single point with band energies (13 atoms, 45 k-points, with a search for the band edges over many further k-points): 35 s on 16 vCPUs (AMD EPYC)."]}}